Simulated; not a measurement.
{"formula": "CsRbGa2As2O7", "space_group": "Imm2", "property": "Bader charges", "method": {"name": "r²SCAN, with Bader's analysis of the density", "program": "our DFT code", "known_error": "In our tests on over 100 crystals, our DFT code's and VASP's mean charges of an element differed by 0.01 e in the median, and by about 0.3 e at most, in perchlorates, where our DFT code's match a calculation with all the electrons."}, "notes": ["Sites are numbered by element in the order of the structure's list, and are given only where an element's atoms differ by 0.05 e or more.", "A Bader charge is not an oxidation state: in a salt it's usually smaller, and in an alloy it also counts how the atoms share the space.", "Our own script averages the atoms' charges, and gives any maximum of the density on a bond between two like atoms of a non-metal or metalloid to those atoms.", "The remaining notes are on the crystal's structure and ground state.", "The gap in r²SCAN is typically 20 to 30% too narrow, by our tests."], "values": {"mean_charges_e": {"Cs": 0.87, "Rb": 0.9, "Ga": 1.95, "As": 1.73, "O": -1.3}, "charges_of_unlike_sites_e": {"O1": -1.35, "O2": -1.29, "O3": -1.3}, "mean_basin_volumes_Å3": {"Cs": 37.2, "Rb": 29.3, "Ga": 9.3, "As": 20.4, "O": 17.3}}, "structure": {"cell": {"a": 5.493, "b": 10.025, "c": 9.123}, "sites": [["Cs", "2a", 0, 0, 0], ["Rb", "2b", 0, 0.5, 0.1634], ["Ga", "4d", 0, 0.1647, 0.3984], ["As", "4d", 0, 0.2893, 0.7224], ["O", "2a", 0, 0, 0.3193], ["O", "4d", 0, 0.1526, 0.6], ["O", "8e", 0.2412, 0.2316, 0.835]], "relaxed_in": "r²SCAN", "starting_structure": "a calculated one from the Open Quantum Materials Database"}, "ground_state": {"method": "r²SCAN", "program": "our DFT code", "energy_above_hull_meV_per_atom": 9, "magnetic_order": "none"}, "run_times": {"this_property": ["Our DFT code, r²SCAN single point with Bader charges (13 atoms, 160 k-points): 47 s on 4 vCPUs (Intel Xeon)."]}}